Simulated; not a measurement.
{"formula": "AgGa2AsSe2", "space_group": "I-4m2", "property": "point defect", "of": {"defect": "Ga on Ag's site"}, "method": {"name": "HSE06 supercell at one k-point, with the atoms held where r²SCAN+rVV10 left them after a search in PBEsol, and corrected for its size", "program": "VASP 6.6.1, with our DFT code for the band gap and the permittivities, and pydefect 0.10.1 for the correction", "known_error": "This sort of defect wasn't checked systematically, but donors' levels deeper than 0.1 eV were 0.3 eV from measured ones on average, and anion vacancies' 0.5 eV."}, "notes": ["Charges from +2 to 0 were calculated, in a supercell of 54 atoms whose images lie 11.9 Å apart. There, at one mean-value k-point, away from Γ, VASP relaxed twelve defect structures with PBEsol, and then, with r²SCAN+rVV10, the best at each charge that the defect held. A relaxation stops, often at its first step in the second functional, once it is predicted to gain under 4 meV more in the first or 8 meV in the second, and that gain is counted. One that runs out of steps may have up to 50 meV left. The size correction (after Kumagai and Oba) uses a static permittivity of 9.8 to 11.4 by axis, from our DFT code's perturbation theory with r²SCAN. That functional gives this crystal a direct gap of only 0.40 eV, so the permittivity is a rough one, from a coarse k-mesh that avoids the points of high symmetry.", "Only the nearest neighbours are listed, so longer bonds may be left out.", "The remaining notes are on the crystal's structure and ground state.", "r²SCAN+rVV10 puts Cu's and Ag's filled d levels too high, so such a compound's gap is typically 0.6 to 1.1 eV too narrow, and can close."], "caution": "Some of these results are doubtful; see the notes after them.", "values": {"host_band_gap_eV": 0.92}, "structure": {"cell": {"a": 3.963, "c": 18.236}, "sites": [["Ag", "2a", 0, 0, 0], ["Ga", "4e", 0, 0, 0.3273], ["As", "2c", 0, 0.5, 0.25], ["Se", "4f", 0, 0.5, 0.5946]], "relaxed_in": "r²SCAN+rVV10", "starting_structure": "a calculated one, made by putting other elements into a structure from the Materials Project or the Crystallography Open Database and relaxing it with the learned potential PET-OMat"}, "ground_state": {"method": "r²SCAN+rVV10", "program": "our DFT code", "energy_above_hull_meV_per_atom": 24, "magnetic_order": "none"}, "notes_on_the_results": {"notes": ["VASP then ran HSE06 on four of the defect's structures and on the perfect cell, with the atoms held. Those are the states that were stable in r²SCAN or might become so, and the hybrid hasn't tested any other charge. The valence-band top is the perfect cell's highest level, moved by r²SCAN's step from its k-point to the true top, and the gap of 0.9 eV is HSE06's by our DFT code.", "As the Fermi level rises through the gap, the defect's charge seems to go from +2 to +1, then 0. (+2/+1) isn't settled: at a charge of +1, the study in r²SCAN, with self-interaction taken out, traps its electron, and the hybrid binds it less than that study does, and by under 0.6 eV if at all, on a structure from that study. Whatever that state's energy, the charges +2 and 0 cross 0.72 eV above the valence-band top and 0.19 eV below the conduction-band bottom. (+1/0) isn't settled: at a charge of +1, the study in r²SCAN, with self-interaction taken out, traps its electron, and the hybrid binds it less than that study does, and by under 0.6 eV if at all, on a structure from that study. The charge of 0 may not be stable at all, since the state at a charge of +1 may lie lower. No negative state was found to be stable in the gap.", "Counting from the valence-band top, the study from r²SCAN+rVV10's energies, in the same gap, has (+2/+1) at 0.52 eV; (+1/0) at 0.67 eV. That study's energy at a charge of +1 isn't plain r²SCAN's, whose self-interaction tends to spread a carrier. The trapped electron's energy is taken from its orbital, as calculated in the same structure without that carrier. Not all of that study's levels are settled.", "At a charge of +2, it has 4 Se at 2.49 Å, where Ag had 4 Se at 2.63 Å. At a charge of 0, it has 3 Se at 2.57 to 2.67 Å and 1 Ag at 2.80 Å, where Ag had 4 Se at 2.63 Å (of which 1 Se is now 3.73 Å away), and lies 1.7 Å off the site.", "With self-interaction taken out, the study in r²SCAN traps an electron 0.39 eV from the conduction-band bottom, at a charge of +1. Methods can differ by half an eV or more on such a carrier, even on one structure.", "No run was made at a negative charge, since the search stops where PBEsol shows no level of the defect's own for more electrons, so such a state isn't ruled out.", "These further numbers aren't settled. A state at a charge of +1 isn't counted, since a carrier is bound less than in r²SCAN with its self-interaction taken out. If it is counted, then by HSE06's own states, at +2, +1 and 0, (+2/+1) lies 0.24 eV below the conduction-band bottom, and (+1/0) lies 0.14 eV below the conduction-band bottom."]}, "run_times": {"this_property": ["Our DFT code, r²SCAN single point, 2 runs (6 atoms): 11 s (256 k-points) and 16 s (64 k-points) on 4 vCPUs.", "Our DFT code, r²SCAN single point with band energies, 4 runs (6 atoms): from 9 s (243 k-points, bands at 3 k-points) to 15 s (243 k-points, bands at 87 k-points) on 4 vCPUs, summing to 43 s.", "Our DFT code, HSE06 single point, 2 runs (6 atoms, 147 k-points): 32 to 40 s each on 16 vCPUs (AMD EPYC).", "Our DFT code, r²SCAN DFPT permittivity and Born charges with their ground state (6 atoms, 64 k-points): 4.3 min on 4 vCPUs (AMD EPYC).", "Our DFT code, r²SCAN DFPT Γ-point phonons with their ground state (6 atoms, 64 k-points): 12 min on 4 vCPUs (AMD EPYC).", "pydefect, finite-size charge corrections, 18 runs: 2 to 4 s each on 4 vCPUs (AMD EPYC), summing to 51 s.", "Its runs, timed or not, include those on the perfect crystal, and the semilocal search for the defect's structures."]}}